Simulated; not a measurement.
{"material": "amorphous Hf₆₂Ti₂₀La₁₀Nb₈ oxide", "family": "optical oxide films and glasses", "design": {"base": "Hf", "second": "La", "second_percent": 10, "third": "Ti", "third_percent": 20, "fourth": "Nb", "fourth_percent": 8}, "nominal_atomic_percent": {"Hf": 20.74, "La": 3.34, "Nb": 2.68, "O": 66.56, "Ti": 6.69}, "method": "One cell of this glass, which learned potentials quenched from the melt and DFT then relaxed. One cell's values scatter about the glass's. Springs kept the hot anions from pairing. So fast a quench leaves more disorder than a real glass has, and the composition may really crystallise or unmix. VASP then calculated the cells in r²SCAN+rVV10 at one k-point, without spin. A cell counts as relaxed if no force is over 0.15 eV/Å. A learned potential proposes how the ions follow a strain or a field, and directions in which it slides are pinned. That can leave one cell's modulus a fifth too high. The moduli are Voigt's averages, an upper bound. Neighbours are counted within 1.32 times the cation's usual distance to its three nearest anions, and their means are over the cations. The mean bond length averages each kind of bond's median. The formation energy is from the elements' crystals and molecules, whose runs had their own cutoff and k-meshes, with no correction. The electrons' responses are plain r²SCAN's. The spectrum is of independent electrons on a finer mesh, with the empty bands raised by HSE06's shift. Tauc's line is fitted where α is 30,000 to 200,000 per cm, and no gap is given where it ends well below the cells' lowest transitions. The index is at 633 nm, from ε∞ in a finite field, with that spectrum's dispersion.", "check_against_measurements": {"summary": "Against measurements on dense films and bulk glasses of oxides and oxynitrides, this method's mean error, and its root-mean-square error in a change, were: density 1% low and 5% (45 cases); Young's modulus 18% low and 21% (29 cases); index 1% high and 3% (34 cases); dielectric constant κ 3% low and 37% (76 cases); Tauc gap 13% low and 23% (31 cases, and 1 with no value). Over amorphous materials of all sorts, they were 1% high and 2% for 50 bond lengths, and 1% high and 13% for 53 coordination numbers. No formation energy or thermal conductivity was compared.", "properties": {"density": {"bar": "met", "least_change_taken_as_resolved": "12%"}, "Young's modulus": {"bar": "missed, with an error in a change of 21% (23% among films), against a bar of 11% and 64% for predicting no change", "least_change_taken_as_resolved": "26%"}, "refractive index": {"bar": "missed, with an error in a change of 4.1% among films, against a bar of 3.5% and 19% for predicting no change", "least_change_taken_as_resolved": "7%"}, "dielectric constant κ": {"bar": "missed, with an error in a change of 37% (45% among films), against a bar of 15% and 90% for predicting no change", "least_change_taken_as_resolved": "57%"}, "Tauc gap": {"bar": "missed, with an error in a change of 23%, against a bar of 9% and 39% for predicting no change", "least_change_taken_as_resolved": "26%"}, "mean bond length": {"bar": "missed, with an error in a change of 2.7% among films, against a bar of 2% and 22% for predicting no change", "least_change_taken_as_resolved": "4%"}, "mean coordination number": {"bar": "missed, with an error in a change of 13% (15% among films), against a bar of 10% and 69% for predicting no change", "least_change_taken_as_resolved": "17%"}}}, "atoms_in_the_cell": {"Hf": 21, "La": 3, "Nb": 3, "O": 68, "Ti": 7}, "density_g_per_cm3": 7.629, "youngs_modulus_gpa": 141.011, "mean_coordination": 6.265, "mean_bond_length_angstrom": 2.103, "formation_energy_ev_per_atom": -3.571, "static_dielectric_constant": 20.044, "refractive_index": 2.158, "tauc_gap_ev": 4.101, "bulk_modulus_gpa": 133.257, "shear_modulus_gpa": 53.267, "electronic_dielectric_constant": 4.484, "hse06_gap_between_levels_at_gamma_ev": 4.052, "failures": [], "structure_from_the_learned_potential": {"cubic_cell_side_angstrom": 10.871, "positions_angstrom": {"Hf": [[6.702, 6.831, 0.475], [7.544, 6.071, 6.208], [9.421, 0.36, 8.426], [0.868, 9.507, 6.83], [7.584, 5.055, 2.845], [4.042, 9.6, 4.342], [1.0, 9.922, 10.553], [1.246, 1.87, 6.381], [2.278, 4.818, 1.0], [9.618, 7.984, 8.806], [9.441, 4.661, 8.731], [7.42, 8.431, 3.245], [6.285, 10.015, 10.614], [3.79, 9.967, 7.795], [0.37, 2.298, 0.249], [6.969, 9.879, 6.617], [9.019, 0.05, 0.904], [4.127, 6.393, 3.207], [5.819, 7.423, 8.512], [10.385, 7.119, 1.015], [3.13, 7.487, 10.303]], "La": [[0.833, 4.226, 3.943], [9.656, 0.232, 4.287], [2.349, 6.372, 6.78]], "Nb": [[3.789, 1.572, 10.562], [1.698, 3.927, 8.678], [7.234, 2.787, 0.374]], "O": [[3.88, 0.95, 8.86], [2.374, 3.171, 10.535], [7.688, 0.814, 7.233], [6.783, 4.479, 4.859], [5.944, 6.186, 2.354], [2.609, 9.441, 9.431], [3.648, 1.933, 2.067], [0.366, 4.936, 7.793], [5.036, 3.134, 10.528], [4.96, 10.174, 6.109], [2.083, 3.681, 6.512], [1.034, 6.421, 4.845], [5.774, 9.659, 8.524], [7.903, 6.729, 4.318], [5.202, 0.176, 3.514], [9.835, 6.323, 10.03], [7.74, 9.66, 4.838], [10.838, 8.03, 2.732], [2.676, 8.745, 6.079], [9.062, 2.377, 0.668], [2.915, 7.933, 3.534], [10.439, 0.634, 10.297], [4.674, 0.128, 0.389], [7.953, 1.815, 4.59], [7.405, 3.998, 9.376], [7.526, 4.758, 0.811], [8.186, 10.392, 9.944], [4.231, 5.572, 5.178], [10.001, 8.962, 0.116], [9.245, 4.279, 3.679], [2.469, 10.416, 3.239], [3.612, 4.386, 8.35], [8.325, 4.111, 6.856], [8.761, 9.854, 2.558], [3.549, 6.45, 1.158], [1.466, 8.095, 0.414], [10.398, 2.746, 5.496], [9.251, 2.425, 8.502], [1.564, 1.767, 4.306], [2.969, 4.771, 2.921], [6.511, 3.083, 2.273], [8.912, 6.429, 7.617], [2.299, 0.189, 6.871], [0.504, 7.673, 7.626], [8.746, 9.353, 7.556], [1.991, 0.77, 0.369], [1.159, 3.03, 1.918], [1.183, 2.151, 8.458], [10.573, 0.422, 6.674], [6.658, 7.846, 6.706], [0.059, 9.773, 8.742], [6.804, 1.635, 9.631], [5.451, 5.857, 9.923], [5.923, 5.581, 7.424], [6.787, 8.765, 1.283], [3.845, 7.671, 8.212], [7.536, 7.659, 9.665], [5.414, 8.262, 3.813], [5.724, 3.088, 7.342], [7.11, 0.782, 1.085], [2.175, 5.742, 9.892], [5.099, 8.186, 10.512], [10.86, 0.67, 2.011], [0.118, 9.259, 5.034], [4.698, 2.763, 4.614], [0.598, 5.56, 1.651], [0.038, 3.933, 10.037], [8.441, 6.849, 1.808]], "Ti": [[1.892, 1.112, 2.62], [5.162, 4.061, 5.721], [5.184, 1.878, 3.06], [1.092, 8.034, 4.029], [7.367, 2.455, 8.098], [8.689, 3.264, 5.167], [5.313, 4.298, 8.934]]}}, "structure_relaxed_by_dft": {"cubic_cell_side_angstrom": 10.849, "positions_angstrom": {"Hf": [[6.714, 6.79, 0.458], [7.535, 6.065, 6.211], [9.412, 0.353, 8.401], [0.896, 9.439, 6.799], [7.575, 5.047, 2.864], [3.993, 9.531, 4.369], [1.029, 9.911, 10.489], [1.231, 1.855, 6.366], [2.239, 4.812, 0.995], [9.575, 7.987, 8.81], [9.435, 4.677, 8.739], [7.379, 8.403, 3.244], [6.296, 9.952, 10.591], [3.862, 10.413, 7.969], [0.349, 2.291, 0.237], [6.919, 9.849, 6.602], [9.01, 0.041, 0.907], [4.116, 6.38, 3.155], [5.746, 7.419, 8.48], [10.365, 7.155, 1.064], [3.127, 7.427, 10.236]], "La": [[0.813, 4.198, 3.917], [9.63, 0.18, 4.305], [2.313, 6.32, 6.743]], "Nb": [[3.814, 1.674, 10.725], [1.712, 3.9, 8.657], [7.223, 2.79, 0.385]], "O": [[3.872, 1.322, 8.866], [2.369, 3.159, 10.523], [7.667, 0.81, 7.219], [6.773, 4.469, 4.854], [5.948, 6.18, 2.342], [2.649, 9.487, 9.299], [3.713, 1.902, 2.016], [0.362, 4.903, 7.768], [5.075, 3.174, 10.638], [4.868, 10.131, 6.169], [2.104, 3.653, 6.516], [1.01, 6.378, 4.767], [5.756, 9.679, 8.53], [7.892, 6.71, 4.32], [5.199, 0.149, 3.551], [9.796, 6.333, 10.044], [7.694, 9.643, 4.827], [0.071, 8.15, 2.687], [2.5, 8.602, 5.766], [9.052, 2.349, 0.669], [2.915, 7.929, 3.365], [10.436, 0.617, 10.269], [4.616, 0.058, 0.231], [7.915, 1.799, 4.573], [7.406, 3.99, 9.369], [7.539, 4.75, 0.818], [8.184, 10.377, 9.922], [4.233, 5.556, 5.148], [9.994, 8.979, 0.123], [9.229, 4.246, 3.678], [2.477, 10.417, 3.249], [3.624, 4.365, 8.359], [8.315, 4.114, 6.856], [8.721, 9.82, 2.547], [3.562, 6.398, 1.108], [1.471, 8.082, 0.323], [10.366, 2.71, 5.508], [9.252, 2.417, 8.481], [1.552, 1.764, 4.299], [2.963, 4.748, 2.902], [6.541, 3.064, 2.295], [8.885, 6.425, 7.633], [2.333, 0.164, 6.78], [0.503, 7.635, 7.624], [8.7, 9.338, 7.544], [1.986, 0.773, 0.397], [1.18, 3.014, 1.901], [1.164, 2.117, 8.452], [10.584, 0.389, 6.665], [6.623, 7.828, 6.69], [0.06, 9.736, 8.713], [6.783, 1.654, 9.605], [5.488, 5.83, 9.9], [5.921, 5.554, 7.42], [6.737, 8.718, 1.296], [3.776, 7.451, 8.216], [7.493, 7.703, 9.643], [5.389, 8.211, 3.851], [5.734, 3.083, 7.313], [7.066, 0.766, 1.073], [2.134, 5.688, 9.873], [5.075, 8.145, 10.458], [10.829, 0.67, 2.035], [0.007, 9.159, 5.073], [4.694, 2.73, 4.609], [0.57, 5.566, 1.674], [0.037, 3.935, 10.032], [8.44, 6.846, 1.83]], "Ti": [[1.852, 1.094, 2.61], [5.151, 4.055, 5.706], [5.233, 1.843, 3.094], [1.147, 8.028, 4.056], [7.381, 2.454, 8.075], [8.665, 3.241, 5.164], [5.332, 4.292, 8.902]]}}, "run_times": ["melt and quench on the learned potential PET-MAD-S 1.6 (with VASP's single points, to correct its pressure), 6 runs (99 to 102 atoms): 7,297 to 9,188 s each on 4 vCPUs (AMD EPYC).", "r²SCAN+rVV10 relaxation in VASP, 6 runs (99 to 102 atoms): 855 to 5,421 s each on 16 vCPUs (AMD EPYC, Intel Xeon).", "r²SCAN response to a field in VASP, 4 runs (99 to 102 atoms): 3,549 to 6,876 s each on 16 vCPUs (AMD EPYC).", "r²SCAN+rVV10 force constants in VASP, 4 runs (99 to 102 atoms): 1,127 to 1,415 s each on 16 vCPUs (AMD EPYC).", "r²SCAN+rVV10 elastic constants in VASP, 6 runs (99 to 102 atoms): 1,978 to 4,944 s each on 16 vCPUs (AMD EPYC, Intel Xeon).", "HSE06 levels in VASP, 4 runs (99 to 102 atoms): 301 to 1,466 s each on 16 vCPUs (AMD EPYC).", "r²SCAN optical spectrum in VASP, 4 runs (99 to 102 atoms): 646 to 1,544 s each on 16 vCPUs (AMD EPYC, Intel Xeon).", "r²SCAN response to a field in VASP (again, by damped steps, as the Born charges had missed their sum rule) (99 atoms): 5,058 s on 16 vCPUs (AMD EPYC)."]}